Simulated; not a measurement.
{"material": "amorphous Hf₀.₈Y₀.₂O₁.₃₈N₀.₃₅ on 4H-SiC", "family": "amorphous insulators on GaN and silicon carbide", "design": {"channel": "4H-SiC", "host": "Hf", "guest": "Y", "share": 0.2, "nitrogen": 0.2}, "what": "one periodic stack of amorphous Hf₀.₈Y₀.₂O₁.₃₈N₀.₃₅ and 4H-SiC(0001), with two interfaces", "formula": "Hf28Y7C120H24N15O56Si120", "method": "Quenched from the melt with the learned potential PET-MAD, and partly relaxed in r²SCAN with the channel's inner planes held. The barriers use this stack's line-up, HSE06 edges for the channel, and dielectric-dependent PBE0 edges for the vibrating glass. The channel is two mirrored halves, whose backs are capped with hydrogen and face each other across a gap.", "check_against_measurements": {"summary": "Barriers for holes were compared with 18 photoemission values from three groups, mostly of simple oxides on GaN. A change of insulator within one group's values was 0.63 eV off, against 1.03 eV for predicting no change, but among the metal oxides alone it was hardly better than predicting no change. Barriers for electrons failed the same check (1.6 eV off, no better than no change), and oxynitrides, the interface's own dipole and the other properties are unchecked.", "properties": {"barrier for holes": {"bar": "missed, with an error in a change of 0.63 eV, where 0.5 was allowed and predicting no change gives 1.03", "least_change_taken_as_resolved": "0.65 eV"}}, "failed": {"barrier for electrons": "an error in a change of 1.63 eV, against a bar of 0.50 and 1.60 for predicting no change"}}, "known_limit": "Against 12 measured cases on GaN and SiC, ten of this method's conduction edges were within about 0.8 eV, as often high as low. MgO's was about 3 eV too low, and that of an oxide of Al and Ti 1.5 eV too high. So a change in the barrier for electrons between insulators was no better than predicting none.", "caveats": ["By our own rule, a cell is partly crystallised if its cations' strongest Bragg peak is over half a perfect crystal's. Glassy ones have 0.15 to 0.4 of it, and some lie between.", "The hybrid's gaps of these glasses can miss those of real films by about 2 eV either way. Silica's is 9.9 eV against a measured 8.9 (Afanas'ev and Stesmans, 2000), and MgO's barriers on GaN are 2.3 eV for holes and 0.1 for electrons, against a measured 1.2 and 2.8 (Supardan and colleagues, 2019)."], "against_photoemission": "This very pair wasn't compared. In the check's HfO₂ on 4H-SiC, the insulator's conduction edge over the channel's valence edge is 0.23 eV above one group's measured value, and the barrier for holes is 0.57 eV above one group's measured value. Nitrogen moves the valence edge, and this design may miss by another amount.", "quench_ps": 13.8, "partly_crystallised": false, "strongest_bragg_peak_of_the_cations": 0.298, "barriers_ev": {"electrons": 0.213, "holes": 1.411}, "r2scan_gap_at_one_k_point_ev": 2.695, "largest_force_left_ev_angstrom": 0.072, "structure_from_learned_potential": {"lattice_angstrom": [[9.228, 5.328, 0.0], [-9.228, 5.328, 0.0], [0.0, 0.0, 43.998]], "sites_fractional": [["Si", 1.0, 0.5, 0.6236], ["Si", 0.1692, 0.8383, 0.6243], ["Si", 0.0013, 0.0061, 0.6216], ["Si", 0.1715, 0.3363, 0.6207], ["Si", 0.3339, 0.6699, 0.6246], ["Si", 0.336, 0.168, 0.6245], ["Si", 0.4991, 0.5005, 0.6228], ["Si", 0.6666, 0.8389, 0.6236], ["Si", 0.5005, 0.0033, 0.6241], ["Si", 0.6702, 0.3436, 0.6254], ["Si", 0.8381, 0.6729, 0.6224], ["Si", 0.8318, 0.1678, 0.6217], ["C", 0.1676, 0.669, 0.6099], ["C", 0.3347, 0.0023, 0.6091], ["C", 0.1706, 0.1696, 0.6082], ["C", 0.3359, 0.5054, 0.6085], ["C", 0.4995, 0.8354, 0.6093], ["C", 0.5015, 0.3361, 0.6095], ["C", 0.6671, 0.6699, 0.61], ["C", 0.8318, 0.0019, 0.6082], ["C", 0.667, 0.1728, 0.6099], ["C", 0.836, 0.5045, 0.609], ["C", 0.0032, 0.8384, 0.6085], ["C", 0.0011, 0.3338, 0.6086], ["Si", 0.1671, 0.6674, 0.5663], ["Si", 0.3334, 0.0003, 0.5661], ["Si", 0.1677, 0.1669, 0.5654], ["Si", 0.334, 0.5014, 0.5655], ["Si", 0.4994, 0.8335, 0.5661], ["Si", 0.5003, 0.3335, 0.5662], ["Si", 0.6665, 0.6671, 0.5661], ["Si", 0.8325, 1.0, 0.5654], ["Si", 0.6663, 0.1681, 0.5662], ["Si", 0.8337, 0.5006, 0.566], ["Si", 0.001, 0.834, 0.5656], ["Si", 0.9999, 0.3334, 0.5655], ["C", 0.1667, 0.5, 0.5514], ["C", 0.3333, 0.8333, 0.5514], ["C", 0.1667, 1.0, 0.5514], ["C", 0.3333, 0.3333, 0.5514], ["C", 0.5, 0.6667, 0.5514], ["C", 0.5, 0.1667, 0.5514], ["C", 0.6667, 0.5, 0.5514], ["C", 0.8333, 0.8333, 0.5514], ["C", 0.6667, 1.0, 0.5514], ["C", 0.8333, 0.3333, 0.5514], ["C", 0.0, 0.6667, 0.5514], ["C", 0.0, 0.1667, 0.5514], ["Si", 0.1667, 0.5, 0.5084], ["Si", 0.3333, 0.8333, 0.5084], ["Si", 0.1667, 1.0, 0.5084], ["Si", 0.3333, 0.3333, 0.5084], ["Si", 0.5, 0.6667, 0.5084], ["Si", 0.5, 0.1667, 0.5084], ["Si", 0.6667, 0.5, 0.5084], ["Si", 0.8333, 0.8333, 0.5084], ["Si", 0.6667, 1.0, 0.5084], ["Si", 0.8333, 0.3333, 0.5084], ["Si", 0.0, 0.6667, 0.5084], ["Si", 0.0, 0.1667, 0.5084], ["C", 0.1667, 0.6667, 0.4941], ["C", 0.3333, 0.0, 0.4941], ["C", 0.1667, 0.1667, 0.4941], ["C", 0.3333, 0.5, 0.4941], ["C", 0.5, 0.8333, 0.4941], ["C", 0.5, 0.3333, 0.4941], ["C", 0.6667, 0.6667, 0.4941], ["C", 0.8333, 0.0, 0.4941], ["C", 0.6667, 0.1667, 0.4941], ["C", 0.8333, 0.5, 0.4941], ["C", 0.0, 0.8333, 0.4941], ["C", 0.0, 0.3333, 0.4941], ["Si", 0.1667, 0.6667, 0.4512], ["Si", 0.3333, 0.0, 0.4512], ["Si", 0.1667, 0.1667, 0.4512], ["Si", 0.3333, 0.5, 0.4512], ["Si", 0.5, 0.8333, 0.4512], ["Si", 0.5, 0.3333, 0.4512], ["Si", 0.6667, 0.6667, 0.4512], ["Si", 0.8333, 0.0, 0.4512], ["Si", 0.6667, 0.1667, 0.4512], ["Si", 0.8333, 0.5, 0.4512], ["Si", 0.0, 0.8333, 0.4512], ["Si", 0.0, 0.3333, 0.4512], ["C", 1.0, 0.5, 0.437], ["C", 0.1667, 0.8333, 0.437], ["C", 0.0, 0.0, 0.437], ["C", 0.1667, 0.3333, 0.437], ["C", 0.3333, 0.6667, 0.437], ["C", 0.3333, 0.1667, 0.437], ["C", 0.5, 0.5, 0.437], ["C", 0.6667, 0.8333, 0.437], ["C", 0.5, 1.0, 0.437], ["C", 0.6667, 0.3333, 0.437], ["C", 0.8333, 0.6667, 0.437], ["C", 0.8333, 0.1667, 0.437], ["Si", 1.0, 0.5, 0.3939], ["Si", 0.1667, 0.8333, 0.3939], ["Si", 0.0, 0.0, 0.3939], ["Si", 0.1667, 0.3333, 0.3939], ["Si", 0.3333, 0.6667, 0.3939], ["Si", 0.3333, 0.1667, 0.3939], ["Si", 0.5, 0.5, 0.3939], ["Si", 0.6667, 0.8333, 0.3939], ["Si", 0.5, 1.0, 0.3939], ["Si", 0.6667, 0.3333, 0.3939], ["Si", 0.8333, 0.6667, 0.3939], ["Si", 0.8333, 0.1667, 0.3939], ["C", 0.1667, 0.6667, 0.3796], ["C", 0.3333, 0.0, 0.3796], ["C", 0.1667, 0.1667, 0.3796], ["C", 0.3333, 0.5, 0.3796], ["C", 0.5, 0.8333, 0.3796], ["C", 0.5, 0.3333, 0.3796], ["C", 0.6667, 0.6667, 0.3796], ["C", 0.8333, 0.0, 0.3796], ["C", 0.6667, 0.1667, 0.3796], ["C", 0.8333, 0.5, 0.3796], ["C", 0.0, 0.8333, 0.3796], ["C", 0.0, 0.3333, 0.3796], ["H", 0.1667, 0.6667, 0.3553], ["H", 0.3333, 0.0, 0.3553], ["H", 0.1667, 0.1667, 0.3553], ["H", 0.3333, 0.5, 0.3553], ["H", 0.5, 0.8333, 0.3553], ["H", 0.5, 0.3333, 0.3553], ["H", 0.6667, 0.6667, 0.3553], ["H", 0.8333, 0.0, 0.3553], ["H", 0.6667, 0.1667, 0.3553], ["H", 0.8333, 0.5, 0.3553], ["H", 0.0, 0.8333, 0.3553], ["H", 0.0, 0.3333, 0.3553], ["Si", 0.9968, 0.4991, 0.9994], ["Si", 0.162, 0.8307, 0.0002], ["Si", 0.0032, 0.9972, 0.001], ["Si", 0.1576, 0.328, 0.0], ["Si", 0.336, 0.6711, 0.9995], ["Si", 0.3326, 0.1706, 0.9998], ["Si", 0.5001, 0.5061, 0.9975], ["Si", 0.6672, 0.835, 0.999], ["Si", 0.4969, 0.0021, 0.9995], ["Si", 0.6654, 0.3331, 0.9989], ["Si", 0.8317, 0.6668, 0.9995], ["Si", 0.8306, 0.166, 0.0007], ["C", 0.1656, 0.6653, 0.0135], ["C", 0.3298, 0.0005, 0.0135], ["C", 0.167, 0.1674, 0.0149], ["C", 0.3303, 0.4997, 0.0126], ["C", 0.5013, 0.8374, 0.014], ["C", 0.501, 0.3377, 0.0128], ["C", 0.6656, 0.6679, 0.0135], ["C", 0.8344, 0.0008, 0.0138], ["C", 0.6637, 0.1666, 0.0139], ["C", 0.8308, 0.4989, 0.0137], ["C", 0.998, 0.8294, 0.0152], ["C", 0.9955, 0.3336, 0.0145], ["Si", 0.1664, 0.6661, 0.0569], ["Si", 0.3325, 0.0, 0.057], ["Si", 0.1671, 0.1669, 0.0574], ["Si", 0.3331, 0.5, 0.0564], ["Si", 0.5005, 0.8343, 0.057], ["Si", 0.5005, 0.3348, 0.0566], ["Si", 0.6663, 0.6666, 0.0567], ["Si", 0.8333, 1.0, 0.057], ["Si", 0.666, 0.1666, 0.0571], ["Si", 0.8327, 0.4996, 0.0569], ["Si", 0.9996, 0.8324, 0.0576], ["Si", 0.9993, 0.3336, 0.0573], ["C", 0.1667, 0.5, 0.0714], ["C", 0.3333, 0.8333, 0.0714], ["C", 0.1667, 1.0, 0.0714], ["C", 0.3333, 0.3333, 0.0714], ["C", 0.5, 0.6667, 0.0714], ["C", 0.5, 0.1667, 0.0714], ["C", 0.6667, 0.5, 0.0714], ["C", 0.8333, 0.8333, 0.0714], ["C", 0.6667, 1.0, 0.0714], ["C", 0.8333, 0.3333, 0.0714], ["C", 0.0, 0.6667, 0.0714], ["C", 0.0, 0.1667, 0.0714], ["Si", 0.1667, 0.5, 0.1145], ["Si", 0.3333, 0.8333, 0.1145], ["Si", 0.1667, 1.0, 0.1145], ["Si", 0.3333, 0.3333, 0.1145], ["Si", 0.5, 0.6667, 0.1145], ["Si", 0.5, 0.1667, 0.1145], ["Si", 0.6667, 0.5, 0.1145], ["Si", 0.8333, 0.8333, 0.1145], ["Si", 0.6667, 1.0, 0.1145], ["Si", 0.8333, 0.3333, 0.1145], ["Si", 0.0, 0.6667, 0.1145], ["Si", 0.0, 0.1667, 0.1145], ["C", 0.1667, 0.6667, 0.1288], ["C", 0.3333, 0.0, 0.1288], ["C", 0.1667, 0.1667, 0.1288], ["C", 0.3333, 0.5, 0.1288], ["C", 0.5, 0.8333, 0.1288], ["C", 0.5, 0.3333, 0.1288], ["C", 0.6667, 0.6667, 0.1288], ["C", 0.8333, 0.0, 0.1288], ["C", 0.6667, 0.1667, 0.1288], ["C", 0.8333, 0.5, 0.1288], ["C", 0.0, 0.8333, 0.1288], ["C", 0.0, 0.3333, 0.1288], ["Si", 0.1667, 0.6667, 0.1717], ["Si", 0.3333, 0.0, 0.1717], ["Si", 0.1667, 0.1667, 0.1717], ["Si", 0.3333, 0.5, 0.1717], ["Si", 0.5, 0.8333, 0.1717], ["Si", 0.5, 0.3333, 0.1717], ["Si", 0.6667, 0.6667, 0.1717], ["Si", 0.8333, 0.0, 0.1717], ["Si", 0.6667, 0.1667, 0.1717], ["Si", 0.8333, 0.5, 0.1717], ["Si", 0.0, 0.8333, 0.1717], ["Si", 0.0, 0.3333, 0.1717], ["C", 1.0, 0.5, 0.1859], ["C", 0.1667, 0.8333, 0.1859], ["C", 0.0, 0.0, 0.1859], ["C", 0.1667, 0.3333, 0.1859], ["C", 0.3333, 0.6667, 0.1859], ["C", 0.3333, 0.1667, 0.1859], ["C", 0.5, 0.5, 0.1859], ["C", 0.6667, 0.8333, 0.1859], ["C", 0.5, 1.0, 0.1859], ["C", 0.6667, 0.3333, 0.1859], ["C", 0.8333, 0.6667, 0.1859], ["C", 0.8333, 0.1667, 0.1859], ["Si", 1.0, 0.5, 0.2289], ["Si", 0.1667, 0.8333, 0.2289], ["Si", 0.0, 0.0, 0.2289], ["Si", 0.1667, 0.3333, 0.2289], ["Si", 0.3333, 0.6667, 0.2289], ["Si", 0.3333, 0.1667, 0.2289], ["Si", 0.5, 0.5, 0.2289], ["Si", 0.6667, 0.8333, 0.2289], ["Si", 0.5, 1.0, 0.2289], ["Si", 0.6667, 0.3333, 0.2289], ["Si", 0.8333, 0.6667, 0.2289], ["Si", 0.8333, 0.1667, 0.2289], ["C", 0.1667, 0.6667, 0.2432], ["C", 0.3333, 0.0, 0.2432], ["C", 0.1667, 0.1667, 0.2432], ["C", 0.3333, 0.5, 0.2432], ["C", 0.5, 0.8333, 0.2432], ["C", 0.5, 0.3333, 0.2432], ["C", 0.6667, 0.6667, 0.2432], ["C", 0.8333, 0.0, 0.2432], ["C", 0.6667, 0.1667, 0.2432], ["C", 0.8333, 0.5, 0.2432], ["C", 0.0, 0.8333, 0.2432], ["C", 0.0, 0.3333, 0.2432], ["H", 0.1667, 0.6667, 0.2676], ["H", 0.3333, 0.0, 0.2676], ["H", 0.1667, 0.1667, 0.2676], ["H", 0.3333, 0.5, 0.2676], ["H", 0.5, 0.8333, 0.2676], ["H", 0.5, 0.3333, 0.2676], ["H", 0.6667, 0.6667, 0.2676], ["H", 0.8333, 0.0, 0.2676], ["H", 0.6667, 0.1667, 0.2676], ["H", 0.8333, 0.5, 0.2676], ["H", 0.0, 0.8333, 0.2676], ["H", 0.0, 0.3333, 0.2676], ["O", 0.9958, 0.0112, 0.6583], ["O", 0.3257, 0.0058, 0.9088], ["N", 0.1249, 0.8696, 0.8375], ["Hf", 0.1339, 0.6574, 0.6902], ["O", 0.5288, 0.0133, 0.7889], ["O", 0.2385, 0.8064, 0.7821], ["Hf", 0.036, 0.0963, 0.7475], ["O", 0.8543, 0.4933, 0.907], ["O", 0.0398, 0.271, 0.7693], ["Hf", 0.5476, 0.7004, 0.9259], ["Y", 0.5272, 0.7281, 0.8214], ["Hf", 0.105, 0.8293, 0.7498], ["O", 0.8852, 0.9214, 0.7231], ["O", 0.9824, 0.4942, 0.9614], ["Hf", 0.4434, 0.8641, 0.7546], ["O", 0.0777, 0.4726, 0.7183], ["O", 0.3779, 0.5104, 0.7173], ["O", 0.1812, 0.3389, 0.6584], ["O", 0.485, 0.2763, 0.7841], ["Hf", 0.7165, 0.7778, 0.7518], ["O", 0.4608, 0.3116, 0.7246], ["O", 0.6588, 0.8462, 0.6616], ["O", 0.6645, 0.3173, 0.9607], ["O", 0.6513, 0.1762, 0.9058], ["N", 0.5104, 0.7235, 0.7719], ["Y", 0.9282, 0.0661, 0.9339], ["Hf", 0.9727, 0.9199, 0.809], ["O", 0.0011, 0.8276, 0.9024], ["Hf", 0.1817, 0.012, 0.8764], ["O", 0.0745, 0.5496, 0.8584], ["N", 0.9777, 0.6872, 0.7135], ["N", 0.1674, 0.9931, 0.7188], ["O", 0.9169, 0.7565, 0.7767], ["O", 0.4853, 0.4971, 0.6612], ["O", 0.2734, 0.7962, 0.7238], ["N", 0.14, 0.0386, 0.7797], ["Hf", 0.2638, 0.6093, 0.8806], ["Y", 0.2968, 0.3411, 0.9325], ["Hf", 0.3281, 0.3165, 0.6916], ["Hf", 0.0497, 0.2316, 0.8656], ["N", 0.9379, 0.2638, 0.8988], ["N", 0.3268, 0.1771, 0.8495], ["N", 1.0, 0.485, 0.6626], ["O", 0.4818, 0.0105, 0.9615], ["O", 0.831, 0.1629, 0.6601], ["N", 0.7453, 0.9052, 0.9043], ["O", 0.6667, 0.8333, 0.9621], ["Y", 0.426, 0.4486, 0.7651], ["O", 0.5897, 0.6138, 0.8867], ["O", 0.132, 0.238, 0.7119], ["Hf", 0.3306, 0.8366, 0.9343], ["O", 0.5852, 0.8433, 0.7192], ["O", 0.4965, 0.5196, 0.9599], ["O", 0.6586, 0.4216, 0.8457], ["Hf", 0.9988, 0.8753, 0.6885], ["O", 0.3363, 0.666, 0.6632], ["Hf", 0.0125, 0.3151, 0.684], ["Hf", 0.4565, 0.39, 0.8597], ["O", 0.0156, 0.9872, 0.965], ["O", 0.9139, 0.5463, 0.8141], ["O", 0.6822, 0.377, 0.6622], ["Y", 0.8497, 0.3981, 0.86], ["N", 0.5046, 0.0048, 0.6629], ["O", 0.8407, 0.6654, 0.9625], ["O", 0.3266, 0.7117, 0.8382], ["Hf", 0.7516, 0.092, 0.8038], ["O", 0.1262, 0.1492, 0.901], ["O", 0.3564, 0.7003, 0.9626], ["O", 0.6485, 0.9598, 0.8408], ["N", 0.3404, 0.1705, 0.6636], ["O", 0.6556, 0.5673, 0.7663], ["Hf", 0.7282, 0.5524, 0.8077], ["O", 0.2504, 0.4101, 0.863], ["N", 0.831, 0.9731, 0.7823], ["O", 0.8486, 0.6865, 0.6599], ["Hf", 0.8449, 0.3254, 0.9321], ["N", 0.1694, 0.8425, 0.6641], ["Hf", 0.983, 0.6759, 0.9319], ["Hf", 0.5086, 0.6656, 0.6891], ["O", 0.1298, 0.3022, 0.9636], ["O", 0.7584, 0.2596, 0.7784], ["Hf", 0.6381, 0.9905, 0.8858], ["O", 0.3467, 0.1878, 0.9622], ["Hf", 0.5843, 0.2436, 0.7487], ["Y", 0.3376, 0.0687, 0.8072], ["O", 0.6759, 0.6466, 0.7096], ["O", 0.4896, 0.5045, 0.8183], ["Hf", 0.659, 0.0271, 0.6916], ["O", 0.1568, 0.8144, 0.9624], ["N", 0.4555, 0.8145, 0.9005], ["O", 0.7656, 0.7369, 0.827], ["O", 0.984, 0.0177, 0.8515], ["Hf", 0.7707, 0.5319, 0.6951], ["Hf", 0.4904, 0.1858, 0.9309], ["Hf", 0.3469, 0.0149, 0.6906], ["O", 0.8523, 0.1893, 0.7176], ["Hf", 0.1308, 0.6963, 0.8231], ["O", 0.3397, 0.5424, 0.9147], ["Hf", 0.9268, 0.3438, 0.7486], ["Y", 0.8118, 0.7821, 0.8763], ["N", 0.5233, 0.0598, 0.7242], ["O", 0.1628, 0.6779, 0.9113], ["O", 0.8285, 0.17, 0.9628], ["O", 0.8918, 0.2328, 0.8352], ["O", 0.4636, 0.3197, 0.9045], ["O", 0.7676, 0.3974, 0.7288]]}, "structure_after_r2scan": {"lattice_angstrom": [[9.228, 5.328, 0.0], [-9.228, 5.328, 0.0], [0.0, 0.0, 43.998]], "sites_fractional": [["Si", 0.9995, 0.4974, 0.624], ["Si", 0.1698, 0.8362, 0.6245], ["Si", 0.0012, 0.0037, 0.6216], ["Si", 0.1712, 0.3341, 0.6207], ["Si", 0.3346, 0.6676, 0.6244], ["Si", 0.3357, 0.1658, 0.6243], ["Si", 0.499, 0.498, 0.6225], ["Si", 0.6669, 0.8365, 0.6235], ["Si", 0.5014, 0.0016, 0.6243], ["Si", 0.67, 0.341, 0.6249], ["Si", 0.8379, 0.6706, 0.6223], ["Si", 0.8316, 0.1655, 0.6218], ["C", 0.1677, 0.6668, 0.6101], ["C", 0.3351, 0.0003, 0.6091], ["C", 0.1701, 0.1677, 0.6081], ["C", 0.3357, 0.5031, 0.6084], ["C", 0.5, 0.8338, 0.6093], ["C", 0.5014, 0.334, 0.6092], ["C", 0.6673, 0.668, 0.61], ["C", 0.8321, 0.0001, 0.6082], ["C", 0.6675, 0.171, 0.6098], ["C", 0.836, 0.5027, 0.6089], ["C", 0.0033, 0.8365, 0.6086], ["C", 0.0009, 0.3317, 0.6087], ["Si", 0.167, 0.667, 0.5664], ["Si", 0.3335, 0.9998, 0.5662], ["Si", 0.1676, 0.1665, 0.5655], ["Si", 0.3339, 0.501, 0.5655], ["Si", 0.4995, 0.8332, 0.5661], ["Si", 0.5002, 0.333, 0.5661], ["Si", 0.6665, 0.6668, 0.5661], ["Si", 0.8326, 0.9996, 0.5654], ["Si", 0.6663, 0.1677, 0.5662], ["Si", 0.8338, 0.5003, 0.566], ["Si", 0.0011, 0.8338, 0.5657], ["Si", 0.9998, 0.3329, 0.5656], ["C", 0.1667, 0.5, 0.5514], ["C", 0.3333, 0.8333, 0.5514], ["C", 0.1667, 1.0, 0.5514], ["C", 0.3333, 0.3333, 0.5514], ["C", 0.5, 0.6667, 0.5514], ["C", 0.5, 0.1667, 0.5514], ["C", 0.6667, 0.5, 0.5514], ["C", 0.8333, 0.8333, 0.5514], ["C", 0.6667, 1.0, 0.5514], ["C", 0.8333, 0.3333, 0.5514], ["C", 0.0, 0.6667, 0.5514], ["C", 0.0, 0.1667, 0.5514], ["Si", 0.1667, 0.5, 0.5084], ["Si", 0.3333, 0.8333, 0.5084], ["Si", 0.1667, 1.0, 0.5084], ["Si", 0.3333, 0.3333, 0.5084], ["Si", 0.5, 0.6667, 0.5084], ["Si", 0.5, 0.1667, 0.5084], ["Si", 0.6667, 0.5, 0.5084], ["Si", 0.8333, 0.8333, 0.5084], ["Si", 0.6667, 1.0, 0.5084], ["Si", 0.8333, 0.3333, 0.5084], ["Si", 0.0, 0.6667, 0.5084], ["Si", 0.0, 0.1667, 0.5084], ["C", 0.1667, 0.6667, 0.4941], ["C", 0.3333, 0.0, 0.4941], ["C", 0.1667, 0.1667, 0.4941], ["C", 0.3333, 0.5, 0.4941], ["C", 0.5, 0.8333, 0.4941], ["C", 0.5, 0.3333, 0.4941], ["C", 0.6667, 0.6667, 0.4941], ["C", 0.8333, 0.0, 0.4941], ["C", 0.6667, 0.1667, 0.4941], ["C", 0.8333, 0.5, 0.4941], ["C", 0.0, 0.8333, 0.4941], ["C", 0.0, 0.3333, 0.4941], ["Si", 0.1667, 0.6667, 0.4512], ["Si", 0.3333, 0.0, 0.4512], ["Si", 0.1667, 0.1667, 0.4512], ["Si", 0.3333, 0.5, 0.4512], ["Si", 0.5, 0.8333, 0.4512], ["Si", 0.5, 0.3333, 0.4512], ["Si", 0.6667, 0.6667, 0.4512], ["Si", 0.8333, 0.0, 0.4512], ["Si", 0.6667, 0.1667, 0.4512], ["Si", 0.8333, 0.5, 0.4512], ["Si", 0.0, 0.8333, 0.4512], ["Si", 0.0, 0.3333, 0.4512], ["C", 1.0, 0.5, 0.437], ["C", 0.1667, 0.8333, 0.437], ["C", 0.0, 0.0, 0.437], ["C", 0.1667, 0.3333, 0.437], ["C", 0.3333, 0.6667, 0.437], ["C", 0.3333, 0.1667, 0.437], ["C", 0.5, 0.5, 0.437], ["C", 0.6667, 0.8333, 0.437], ["C", 0.5, 1.0, 0.437], ["C", 0.6667, 0.3333, 0.437], ["C", 0.8333, 0.6667, 0.437], ["C", 0.8333, 0.1667, 0.437], ["Si", 1.0, 0.5, 0.3939], ["Si", 0.1667, 0.8333, 0.3939], ["Si", 0.0, 0.0, 0.3939], ["Si", 0.1667, 0.3333, 0.3939], ["Si", 0.3333, 0.6667, 0.3939], ["Si", 0.3333, 0.1667, 0.3939], ["Si", 0.5, 0.5, 0.3939], ["Si", 0.6667, 0.8333, 0.3939], ["Si", 0.5, 1.0, 0.3939], ["Si", 0.6667, 0.3333, 0.3939], ["Si", 0.8333, 0.6667, 0.3939], ["Si", 0.8333, 0.1667, 0.3939], ["C", 0.1667, 0.6667, 0.3796], ["C", 0.3333, 0.0, 0.3796], ["C", 0.1667, 0.1667, 0.3796], ["C", 0.3333, 0.5, 0.3796], ["C", 0.5, 0.8333, 0.3796], ["C", 0.5, 0.3333, 0.3796], ["C", 0.6667, 0.6667, 0.3796], ["C", 0.8333, 0.0, 0.3796], ["C", 0.6667, 0.1667, 0.3796], ["C", 0.8333, 0.5, 0.3796], ["C", 0.0, 0.8333, 0.3796], ["C", 0.0, 0.3333, 0.3796], ["H", 0.1667, 0.6667, 0.3553], ["H", 0.3333, 0.0, 0.3553], ["H", 0.1667, 0.1667, 0.3553], ["H", 0.3333, 0.5, 0.3553], ["H", 0.5, 0.8333, 0.3553], ["H", 0.5, 0.3333, 0.3553], ["H", 0.6667, 0.6667, 0.3553], ["H", 0.8333, 0.0, 0.3553], ["H", 0.6667, 0.1667, 0.3553], ["H", 0.8333, 0.5, 0.3553], ["H", 0.0, 0.8333, 0.3553], ["H", 0.0, 0.3333, 0.3553], ["Si", 0.9963, 0.4967, 0.9997], ["Si", 0.1611, 0.8282, 0.0002], ["Si", 0.0035, 0.9958, 0.0011], ["Si", 0.1576, 0.3265, 0.0003], ["Si", 0.3356, 0.6685, 0.9996], ["Si", 0.3322, 0.1681, 0.9999], ["Si", 0.4988, 0.5026, 0.9976], ["Si", 0.6665, 0.8323, 0.9991], ["Si", 0.4963, 0.9994, 0.9996], ["Si", 0.6651, 0.3305, 0.999], ["Si", 0.8308, 0.6645, 0.9995], ["Si", 0.8305, 0.1634, 0.0009], ["C", 0.1653, 0.6634, 0.0135], ["C", 0.3292, 0.9982, 0.0134], ["C", 0.1671, 0.1659, 0.015], ["C", 0.3299, 0.4978, 0.0127], ["C", 0.5009, 0.8353, 0.014], ["C", 0.5007, 0.3353, 0.0128], ["C", 0.6648, 0.6654, 0.0135], ["C", 0.834, 0.9984, 0.0138], ["C", 0.6634, 0.1642, 0.0138], ["C", 0.8303, 0.4971, 0.0136], ["C", 0.9974, 0.8277, 0.0151], ["C", 0.9953, 0.3316, 0.0146], ["Si", 0.1662, 0.6656, 0.0569], ["Si", 0.3322, 0.9995, 0.0569], ["Si", 0.1672, 0.1666, 0.0574], ["Si", 0.3329, 0.4996, 0.0564], ["Si", 0.5005, 0.834, 0.0569], ["Si", 0.5005, 0.3344, 0.0565], ["Si", 0.6662, 0.6662, 0.0566], ["Si", 0.8332, 0.9995, 0.0569], ["Si", 0.6659, 0.1661, 0.0571], ["Si", 0.8324, 0.4992, 0.0568], ["Si", 0.9995, 0.832, 0.0575], ["Si", 0.9992, 0.3333, 0.0573], ["C", 0.1667, 0.5, 0.0714], ["C", 0.3333, 0.8333, 0.0714], ["C", 0.1667, 1.0, 0.0714], ["C", 0.3333, 0.3333, 0.0714], ["C", 0.5, 0.6667, 0.0714], ["C", 0.5, 0.1667, 0.0714], ["C", 0.6667, 0.5, 0.0714], ["C", 0.8333, 0.8333, 0.0714], ["C", 0.6667, 1.0, 0.0714], ["C", 0.8333, 0.3333, 0.0714], ["C", 0.0, 0.6667, 0.0714], ["C", 0.0, 0.1667, 0.0714], ["Si", 0.1667, 0.5, 0.1145], ["Si", 0.3333, 0.8333, 0.1145], ["Si", 0.1667, 1.0, 0.1145], ["Si", 0.3333, 0.3333, 0.1145], ["Si", 0.5, 0.6667, 0.1145], ["Si", 0.5, 0.1667, 0.1145], ["Si", 0.6667, 0.5, 0.1145], ["Si", 0.8333, 0.8333, 0.1145], ["Si", 0.6667, 1.0, 0.1145], ["Si", 0.8333, 0.3333, 0.1145], ["Si", 0.0, 0.6667, 0.1145], ["Si", 0.0, 0.1667, 0.1145], ["C", 0.1667, 0.6667, 0.1288], ["C", 0.3333, 0.0, 0.1288], ["C", 0.1667, 0.1667, 0.1288], ["C", 0.3333, 0.5, 0.1288], ["C", 0.5, 0.8333, 0.1288], ["C", 0.5, 0.3333, 0.1288], ["C", 0.6667, 0.6667, 0.1288], ["C", 0.8333, 0.0, 0.1288], ["C", 0.6667, 0.1667, 0.1288], ["C", 0.8333, 0.5, 0.1288], ["C", 0.0, 0.8333, 0.1288], ["C", 0.0, 0.3333, 0.1288], ["Si", 0.1667, 0.6667, 0.1717], ["Si", 0.3333, 0.0, 0.1717], ["Si", 0.1667, 0.1667, 0.1717], ["Si", 0.3333, 0.5, 0.1717], ["Si", 0.5, 0.8333, 0.1717], ["Si", 0.5, 0.3333, 0.1717], ["Si", 0.6667, 0.6667, 0.1717], ["Si", 0.8333, 0.0, 0.1717], ["Si", 0.6667, 0.1667, 0.1717], ["Si", 0.8333, 0.5, 0.1717], ["Si", 0.0, 0.8333, 0.1717], ["Si", 0.0, 0.3333, 0.1717], ["C", 1.0, 0.5, 0.1859], ["C", 0.1667, 0.8333, 0.1859], ["C", 0.0, 0.0, 0.1859], ["C", 0.1667, 0.3333, 0.1859], ["C", 0.3333, 0.6667, 0.1859], ["C", 0.3333, 0.1667, 0.1859], ["C", 0.5, 0.5, 0.1859], ["C", 0.6667, 0.8333, 0.1859], ["C", 0.5, 1.0, 0.1859], ["C", 0.6667, 0.3333, 0.1859], ["C", 0.8333, 0.6667, 0.1859], ["C", 0.8333, 0.1667, 0.1859], ["Si", 1.0, 0.5, 0.2289], ["Si", 0.1667, 0.8333, 0.2289], ["Si", 0.0, 0.0, 0.2289], ["Si", 0.1667, 0.3333, 0.2289], ["Si", 0.3333, 0.6667, 0.2289], ["Si", 0.3333, 0.1667, 0.2289], ["Si", 0.5, 0.5, 0.2289], ["Si", 0.6667, 0.8333, 0.2289], ["Si", 0.5, 1.0, 0.2289], ["Si", 0.6667, 0.3333, 0.2289], ["Si", 0.8333, 0.6667, 0.2289], ["Si", 0.8333, 0.1667, 0.2289], ["C", 0.1667, 0.6667, 0.2432], ["C", 0.3333, 0.0, 0.2432], ["C", 0.1667, 0.1667, 0.2432], ["C", 0.3333, 0.5, 0.2432], ["C", 0.5, 0.8333, 0.2432], ["C", 0.5, 0.3333, 0.2432], ["C", 0.6667, 0.6667, 0.2432], ["C", 0.8333, 0.0, 0.2432], ["C", 0.6667, 0.1667, 0.2432], ["C", 0.8333, 0.5, 0.2432], ["C", 0.0, 0.8333, 0.2432], ["C", 0.0, 0.3333, 0.2432], ["H", 0.1667, 0.6667, 0.2676], ["H", 0.3333, 0.0, 0.2676], ["H", 0.1667, 0.1667, 0.2676], ["H", 0.3333, 0.5, 0.2676], ["H", 0.5, 0.8333, 0.2676], ["H", 0.5, 0.3333, 0.2676], ["H", 0.6667, 0.6667, 0.2676], ["H", 0.8333, 0.0, 0.2676], ["H", 0.6667, 0.1667, 0.2676], ["H", 0.8333, 0.5, 0.2676], ["H", 0.0, 0.8333, 0.2676], ["H", 0.0, 0.3333, 0.2676], ["O", 0.9966, 0.0074, 0.6585], ["O", 0.3241, 0.999, 0.909], ["N", 0.1241, 0.8572, 0.8375], ["Hf", 0.1376, 0.6526, 0.6899], ["O", 0.5271, 0.9865, 0.7903], ["O", 0.2346, 0.7892, 0.7821], ["Hf", 0.0385, 0.0872, 0.7471], ["O", 0.8525, 0.4851, 0.9071], ["O", 0.0531, 0.2692, 0.7685], ["Hf", 0.5425, 0.6904, 0.9267], ["Y", 0.5228, 0.7135, 0.8213], ["Hf", 0.1053, 0.8202, 0.7494], ["O", 0.885, 0.9128, 0.7227], ["O", 0.9815, 0.4902, 0.9616], ["Hf", 0.4451, 0.8509, 0.7542], ["O", 0.076, 0.4641, 0.7182], ["O", 0.3797, 0.5044, 0.7168], ["O", 0.1804, 0.3362, 0.6584], ["O", 0.4868, 0.2629, 0.7842], ["Hf", 0.724, 0.7622, 0.7521], ["O", 0.4566, 0.2981, 0.7238], ["O", 0.6598, 0.8419, 0.6615], ["O", 0.6637, 0.3125, 0.9607], ["O", 0.6514, 0.167, 0.9062], ["N", 0.5142, 0.7063, 0.7712], ["Y", 0.921, 0.0549, 0.9342], ["Hf", 0.9713, 0.9086, 0.8088], ["O", 0.9933, 0.8153, 0.9021], ["Hf", 0.1774, 0.9992, 0.8767], ["O", 0.0713, 0.5366, 0.8584], ["N", 0.9797, 0.681, 0.7131], ["N", 0.1675, 0.9862, 0.7189], ["O", 0.9108, 0.7499, 0.7745], ["O", 0.485, 0.4933, 0.6607], ["O", 0.2733, 0.7864, 0.7241], ["N", 0.14, 0.0239, 0.7796], ["Hf", 0.2603, 0.6005, 0.8814], ["Y", 0.29, 0.3295, 0.9324], ["Hf", 0.3279, 0.3131, 0.6909], ["Hf", 0.0469, 0.2206, 0.8661], ["N", 0.9423, 0.26, 0.8997], ["N", 0.3256, 0.1624, 0.8496], ["N", 0.9978, 0.4798, 0.6629], ["O", 0.48, 0.0049, 0.9615], ["O", 0.8297, 0.1589, 0.6601], ["N", 0.7395, 0.8962, 0.9042], ["O", 0.6666, 0.8295, 0.962], ["Y", 0.423, 0.4386, 0.7647], ["O", 0.5834, 0.6046, 0.8865], ["O", 0.1318, 0.2291, 0.7112], ["Hf", 0.3275, 0.8305, 0.9347], ["O", 0.5833, 0.8355, 0.719], ["O", 0.4931, 0.513, 0.96], ["O", 0.6537, 0.4057, 0.8466], ["Hf", 0.9984, 0.8691, 0.6881], ["O", 0.3381, 0.6628, 0.663], ["Hf", 0.011, 0.308, 0.6843], ["Hf", 0.4507, 0.3753, 0.86], ["O", 0.0178, 0.9864, 0.965], ["O", 0.9098, 0.5363, 0.8137], ["O", 0.6805, 0.3702, 0.6618], ["Y", 0.8469, 0.3861, 0.8606], ["N", 0.5072, 0.003, 0.6632], ["O", 0.8386, 0.6616, 0.9624], ["O", 0.3236, 0.6984, 0.8385], ["Hf", 0.7488, 0.0765, 0.8041], ["O", 0.1206, 0.1359, 0.901], ["O", 0.356, 0.6955, 0.9625], ["O", 0.648, 0.9419, 0.8414], ["N", 0.3392, 0.1657, 0.6633], ["O", 0.6533, 0.5466, 0.7659], ["Hf", 0.7173, 0.5313, 0.8082], ["O", 0.2495, 0.3973, 0.8636], ["N", 0.8359, 0.9673, 0.7821], ["O", 0.8494, 0.6819, 0.6598], ["Hf", 0.8459, 0.32, 0.9326], ["N", 0.1719, 0.8388, 0.6643], ["Hf", 0.9796, 0.6677, 0.9322], ["Hf", 0.5119, 0.6609, 0.6892], ["O", 0.1306, 0.3012, 0.9639], ["O", 0.7561, 0.2415, 0.7778], ["Hf", 0.6321, 0.9793, 0.8857], ["O", 0.347, 0.1839, 0.9622], ["Hf", 0.5865, 0.2391, 0.7479], ["Y", 0.3364, 0.0539, 0.8073], ["O", 0.6785, 0.6378, 0.7094], ["O", 0.4872, 0.4894, 0.8181], ["Hf", 0.6601, 0.0204, 0.6918], ["O", 0.1541, 0.8089, 0.9623], ["N", 0.4503, 0.8042, 0.9007], ["O", 0.7623, 0.7217, 0.8261], ["O", 0.9828, 0.0062, 0.8512], ["Hf", 0.7751, 0.5239, 0.6946], ["Hf", 0.4905, 0.1798, 0.9312], ["Hf", 0.3488, 0.0133, 0.6906], ["O", 0.8553, 0.1795, 0.7184], ["Hf", 0.1279, 0.6825, 0.8231], ["O", 0.3339, 0.5325, 0.9155], ["Hf", 0.9301, 0.3347, 0.7494], ["Y", 0.8051, 0.7723, 0.8756], ["N", 0.5233, 0.0505, 0.7251], ["O", 0.16, 0.6712, 0.9115], ["O", 0.828, 0.1649, 0.9631], ["O", 0.8866, 0.2186, 0.8361], ["O", 0.4597, 0.311, 0.9047], ["O", 0.7713, 0.389, 0.7282]]}, "definitions": "The barrier for holes is the channel's valence edge less the insulator's, and that for electrons is the insulator's conduction edge less the channel's. By our own rule, the glass's valence edge passes over one filled level for every 20 anions, which in oxides usually puts it 0.2 to 0.7 eV under the highest, and with nitrogen can put it further. Its conduction edge passes over up to as many empty levels that are spread over fewer than ten atoms.", "run_times": ["r²SCAN and HSE06 on the channel's crystal (8 atoms): 8 s on 16 vCPUs (Intel Xeon).", "melt, quench and vibrations of the glass with PET-MAD, 6 runs (101 atoms): 1,137 to 1,659 s each on 4 vCPUs (AMD EPYC, Intel Xeon).", "r²SCAN relaxation of the glass in the DFT code, 6 runs (101 atoms): 248 to 1,466 s each on 16 vCPUs (Intel Xeon).", "levels of the glass in the DFT code, once with HSE06 and twice with dielectric-dependent PBE0, 6 runs (101 atoms): 626 to 1,851 s each on 16 vCPUs (Intel Xeon).", "melt and quench of the insulator on the channel with PET-MAD, 10 runs (274 atoms): 930 to 1,544 s each on 16 vCPUs (AMD EPYC, Intel Xeon).", "r²SCAN relaxation of the stack in the DFT code, 10 runs (370 atoms): 264 to 999 s each on 16 vCPUs (Intel Xeon)."]}